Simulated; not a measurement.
{"formula": "YS", "space_group": "Fm-3m", "property": "sound speeds, the Debye temperature, and rough estimates of the thermal conductivity", "method": {"name": "Christoffel's equation for sound, starting from the crystal as relaxed in vdW-DF3-opt2", "program": "VASP 6.6.1", "run_in": "vdW-DF3-opt2", "by_quantity": ["Debye temperature, longitudinal speed of sound, transverse speed of sound: vdW-DF3-opt2, from the elastic constants"], "in_general": "The elastic constants, from strained cells in the ground state's own method, give the speeds and the Debye temperature. Cahill's model gives the conductivity of a glass, and Slack's formula a rough one for the crystal, with no scattering calculated and the anharmonicity guessed from Poisson's ratio. In our test on 51 measured crystals, with r²SCAN's elastic constants, Slack's was typically off by a factor of 2.6, either way. The ground state's own program gives the stresses. Our own scripts fit the elastic constants to them, and apply the published formulas."}, "values": {"longitudinal_sound_speed_of_a_polycrystal_in_km/s": 5.83, "shear_sound_speed_of_a_polycrystal_in_km/s": 3.09, "Debye_mean_of_the_sound_speeds_in_km/s": 3.2, "highest_sound_speed_in_any_direction_in_km/s": 7.26, "lowest_sound_speed_in_any_direction_in_km/s": 2.16, "acoustic_impedance_of_a_polycrystal_in_MRayl": 28.2, "Debye_temperature_from_the_elastic_constants_in_K": 347, "least_lattice_thermal_conductivity_at_300_K_by_Cahill's_model_in_W/(m_K)": 0.79, "lattice_thermal_conductivity_at_300_K_by_Slack's_formula_in_W/(m_K)": null}, "structure": {"cell": {"a": 5.493}, "sites": [["Y", "4a", 0, 0, 0], ["S", "4b", 0.5, 0.5, 0.5]], "relaxed_in": "vdW-DF3-opt2", "starting_structure": "a measured one from the Crystallography Open Database"}, "notes_on_the_results": {"notes": ["Sound, from the elastic constants by VASP's vdW-DF3-opt2: in a polycrystal 5.83 km/s lengthwise and 3.09 in shear, from a bulk modulus of 103 GPa, a shear modulus of 46.2 GPa and a density of 4.85 g/cm³. Its acoustic impedance is 28.2 MRayl.", "The three waves' speeds in km/s are 7.26, 2.16 and 2.16 along a. Over all directions they range from 2.16 to 7.26.", "Debye temperature: 347 K, from a mean speed of 3.20 km/s, which is over the single crystal's directions and weights the slowest waves most.", "Cahill's model gives 0.79 W/(m K) at 300 K for the conductivity that its lattice would have as a glass, which is roughly the least that it could have.", "In vdW-DF3-opt2 it is a metal, whose electrons carry and scatter heat, so Slack's estimate is left out."]}, "run_times": {"this_calculation": ["The learned potential PET-OMat, finite-difference Hessian to precondition DFT's relaxation, 2 runs (2 atoms): 1 s each on 4 vCPUs (AMD EPYC).", "VASP, vdW-DF3-opt2 relaxation in a fixed cell for the elastic constants, 2 runs (2 atoms, 21×21×21 k-mesh, 1 step): 2.0 to 3.0 min each on 16 vCPUs.", "Together these used 80 vCPU-minutes."]}}